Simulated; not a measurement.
{"formula": "PdAlCrO6", "space_group": "P4_2nm", "property": "orbital make-up of the electronic states", "method": {"name": "r²SCAN, with Löwdin's projections of the states", "program": "our DFT code", "known_error": "In our tests on 61 crystals, our DFT code and VASP agreed within 0.05 eV on a centre and 1 point on a share nine times in ten, but another choice of orbitals often changes a share by 10 to 60% of itself, and typically moves a centre by 0.1 eV, or by 0.3 for an early metal's d and 0.7 for a metal's p."}, "notes": ["Our DFT code projects the states on free atoms' orbitals, made orthogonal by Löwdin's method, and our own script averages over energy, so counts and shares are approximate.", "A shell's centre is the mean energy of the middle 80% of its filled states, over all its element's atoms, and its marks are the means around their 10% and 90% points. Its count includes its share of the bonds, so a formally empty shell has one too.", "What a shell has below the lowest energy that is counted, as in the 2s bands of N, O and F, is left out, so its count can be short.", "Energies are from the valence-band top, and states are counted down to −12 eV. A shell may have gaps between its marks, so its centre is a mean and needn't be a level. Weight in a distant band can pull a mark far out, and the centre too.", "The shares of the highest filled and the lowest empty state are means over any states that are degenerate with them. Those within 0.3 eV can differ, since a flatter band nearby can outweigh that state.", "The rest of the states lies in shells that aren't named, such as most elements' outer s, or in no orbital, as between the atoms. Most metals' empty p shells aren't projected on, so their neighbours' counts and shares take in part of that weight.", "The remaining notes are on the crystal's structure and ground state.", "r²SCAN can choose the wrong magnetic order, or give one to a crystal that really has none."], "caution": "The crystal's structure or ground state is in some doubt; see the notes after the results.", "values": {"filled_shells": {"Pd 4d": {"electrons_per_atom": 7.8, "centre_eV": -4.14, "lower_mark_eV": -6.8, "upper_mark_eV": -1.1}, "Al 3p": {"electrons_per_atom": 0.6, "centre_eV": -4.71, "lower_mark_eV": -6.8, "upper_mark_eV": -1.8}, "Cr 3d": {"electrons_per_atom": 3.9, "centre_eV": -3.55, "lower_mark_eV": -6.4, "upper_mark_eV": -0.7}, "O 2p": {"electrons_per_atom": 4.9, "centre_eV": -3.42, "lower_mark_eV": -6.4, "upper_mark_eV": -0.9}}, "shares_within_0.3_eV_of_the_valence_band_top_percent": {"O 2p": 78, "Pd 4d": 17, "Cr 3d": 4, "the rest": 1}, "shares_within_0.3_eV_of_the_conduction_band_bottom_percent": {"O 2p": 46, "Cr 3d": 43, "Pd 4d": 6, "Al 3p": 2, "the rest": 3}, "shares_of_the_highest_filled_state_percent": {"O 2p": 76, "Pd 4d": 22, "Cr 3d": 1, "the rest": 1}, "shares_of_the_lowest_empty_state_percent": {"Cr 3d": 54, "O 2p": 37, "Al 3p": 3, "Pd 4d": 3, "the rest": 3}}, "structure": {"cell": {"a": 4.425, "c": 8.781}, "sites": [["Pd", "2a", 0, 0, 0], ["Al", "2a", 0, 0, 0.3319], ["Cr", "2a", 0, 0, 0.6645], ["O", "4c", 0.1863, 0.1863, 0.5001], ["O", "4c", 0.2014, 0.2014, 0.1737], ["O", "4c", 0.1974, 0.1974, 0.8233]], "relaxed_in": "r²SCAN", "starting_structure": "a calculated one from the Alexandria database"}, "ground_state": {"method": "r²SCAN", "program": "our DFT code", "energy_above_hull_meV_per_atom": 51, "magnetic_order": "antiferromagnetic"}, "notes_on_the_results": {"notes": ["The remaining notes are on the crystal's structure and ground state.", "Without a U, the gap in r²SCAN of a compound with moments on an open d shell can be several times too narrow."]}, "run_times": {"this_property": ["Our DFT code, r²SCAN single point with density of states (18 atoms, 196 k-points, 1,183-point k-mesh for the density of states, spin-polarised): 77 s on 16 vCPUs (AMD EPYC)."]}}